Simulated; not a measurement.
{"formula": "FrNiFeF6", "space_group": "Imma", "property": "band gap", "method": {"name": "HSE06, without phonons or spin–orbit coupling, but for the values that name the coupling", "program": "dft", "known_error": "In our tests on 44 magnetic insulators of 3d metals, HSE06 missed the measured gap, mostly an edge of absorption, by 0.7 eV on average, and was usually too wide."}, "notes": ["The least direct gap is taken within one spin.", "Excitations within a partly filled d shell can absorb light far below this gap.", "That is with the moments along c, and is only an estimate, since a magnet's band edges may be other states in the two methods.", "Coordinates of k are in the reciprocal axes of the conventional cell.", "The remaining notes are on the crystal's structure and ground state.", "Nearly all the compounds of Fr from which the hull is built are copies of like elements' compounds, so a missing competing phase is likelier than usual.", "A non-collinear magnetic order, of which none was calculated, may be lower.", "r²SCAN+U can choose the wrong magnetic order, or give one to a crystal that really has none."], "structure": {"cell": {"a": 7.321, "b": 7.411, "c": 10.414}, "sites": [["Fr", "4e", 0, 0.25, 0.618], ["Ni", "4c", 0.25, 0.25, 0.25], ["Fe", "4a", 0, 0, 0], ["F", "4e", 0, 0.25, 0.3208], ["F", "4e", 0, 0.25, 0.9343], ["F", "16j", 0.1878, 0.0552, 0.1224]], "relaxed_in": "r²SCAN+U (U = 2.4 eV on Ni and 2.5 eV on Fe)", "starting_structure": "a guess, made by putting other elements into another crystal's structure, with its cell estimated from like compounds, by learned potentials and a fit to DFT's volumes"}, "values": {"band_gap_eV": 3.4, "gap_type": "between opposite spins", "valence_top_at": "Γ", "conduction_bottom_at": "zone-boundary point k = (0, 0, 1)", "least_direct_gap_eV": 3.52, "least_direct_gap_at": "zone-boundary point k = (0, 0, 1)", "band_gap_with_spin_orbit_eV": 3.38, "sizes_of_the_largest_moments_within_atomic_spheres_μB": {"Fe": 4.11, "Ni": 1.75, "F": 0.14}}, "ground_state": {"method": "r²SCAN+U", "program": "dft", "energy_above_hull_meV_per_atom": 0, "band_gap_eV": 2.4, "band_gap_with_spin_orbit_eV": 2.38, "magnetic_order": "ferrimagnetic"}, "notes_on_the_results": {"notes": ["The valence top is in the majority spin, and the conduction bottom in the other.", "The gap with spin–orbit coupling is HSE06's, less the 0.02 eV that the coupling takes from the gap in r²SCAN+U on this structure."]}, "run_times": {"this_property": ["HSE06 single point with band energies (18 atoms, 3×3×3 k-mesh, bands at 5 k-points, spin-polarised): 56 s on 32 vCPUs (Intel Xeon)."]}}